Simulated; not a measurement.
{"formula": "Rb2IrTe3O12", "space_group": "C2/m", "property": "electric field gradients and quadrupole couplings", "method": {"name": "r²SCAN", "program": "dft", "known_error": "These runs use the DFT code's usual PAW data, as the ground state did."}, "notes": ["The gradients are for atoms at rest. Vzz is the tensor's principal value of largest size. A coupling is the size of eQVzz/h, for the isotope's tabulated quadrupole moment Q (Stone, IAEA, INDC(NDS)-0833, 2021). A site's number counts its element's sites in the structure's order.", "Spin–orbit coupling is left out, which can move the gradients at and beside Ir and Te. In our tests it moved some heavy elements' by next to nothing, and Bi's in Bi₂Se₃ by over half.", "The gradients are those of the magnetic state, whose order, uneven filling of the orbitals or slight distortion can give a site a gradient or an asymmetry that the structure's symmetry forbids. Where it makes a site's atoms differ, the largest is given. An NQR line leaves out the hyperfine field of that order, which would split it.", "The gradient at Ir depends on how its open d shell is filled, which spin–orbit coupling, left out here, can change. In our tests on four salts of Fe with nearly degenerate d orbitals, the splittings were mostly 1.6 to 3 times too large.", "The remaining notes are on the crystal's structure and ground state.", "The magnetic orders were compared without spin–orbit coupling, which is strong on Ir, and can change which is lowest.", "r²SCAN can choose the wrong magnetic order, or give one to a crystal that really has none."], "caution": "The crystal's structure or ground state is in some doubt; see the notes after the results.", "structure": {"cell": {"a": 12.159, "b": 7.268, "c": 7.082, "beta": 123.92}, "sites": [["Rb", "4i", 0.3794, 0, 0.6355], ["Ir", "2a", 0, 0, 0], ["Te", "2c", 0, 0, 0.5], ["Te", "4e", 0.25, 0.25, 0], ["O", "4i", 0.0777, 0, 0.3274], ["O", "4i", 0.3163, 0, 0.0825], ["O", "8j", 0.1186, 0.214, 0.06], ["O", "8j", 0.1271, 0.1936, 0.6774]], "relaxed_in": "r²SCAN", "starting_structure": "a guess, made by putting other elements into another crystal's structure, and relaxing or resizing it with learned potentials"}, "values": {"sites": {"Rb": {"Vzz_1e21_V_per_m2": 0.82, "asymmetry": 0.36, "isotope": "87Rb", "quadrupole_coupling_size_MHz": 2.66, "highest_NQR_line_MHz": 1.36}, "Ir": {"Vzz_1e21_V_per_m2": -25.9, "asymmetry": 0.3, "Vzz_axis": "at 73° to its shortest bond (to O)", "isotope": "191Ir", "quadrupole_coupling_size_MHz": 512, "highest_NQR_line_MHz": 259}, "Te1": {"Vzz_1e21_V_per_m2": -13.8, "asymmetry": 0.17}, "Te2": {"Vzz_1e21_V_per_m2": -19.2, "asymmetry": 0.07}, "O1": {"Vzz_1e21_V_per_m2": 13.1, "asymmetry": 0.44, "isotope": "17O", "quadrupole_coupling_size_MHz": 8.1, "highest_NQR_line_MHz": 2.35}, "O2": {"Vzz_1e21_V_per_m2": 14.5, "asymmetry": 0.47, "isotope": "17O", "quadrupole_coupling_size_MHz": 8.96, "highest_NQR_line_MHz": 2.58}, "O3": {"Vzz_1e21_V_per_m2": 14.2, "asymmetry": 0.68, "isotope": "17O", "quadrupole_coupling_size_MHz": 8.78, "highest_NQR_line_MHz": 2.45}, "O4": {"Vzz_1e21_V_per_m2": 14.1, "asymmetry": 0.53, "isotope": "17O", "quadrupole_coupling_size_MHz": 8.71, "highest_NQR_line_MHz": 2.49}}}, "ground_state": {"method": "r²SCAN", "program": "dft", "energy_above_hull_meV_per_atom": 0, "magnetic_order": "ferromagnetic"}, "notes_on_the_results": {"notes": ["By Löwdin's projections in the DFT code, Ir's d orbitals hold 6.90 electrons, and dxy + dx²−y² − (dxz + dyz)/2 − dz² is −0.51, with z along the axis of Vzz. These counts move charge from anions to cations, so they compare only between sites with like neighbours, and to about 0.03 electron. A positive imbalance makes Vzz more positive, but uneven p orbitals, which aren't counted, often outweigh it.", "The gradient at Ir is less sure than the known error says.", "The remaining notes are on the crystal's structure and ground state.", "The crystal's relaxation began in space group R-3m with 18 atoms in the primitive cell, and didn't keep that symmetry.", "Without a U, the gap in r²SCAN of a compound with moments on an open d shell can be several times too narrow.", "We don't give the band gap with spin–orbit coupling, which is in doubt."]}, "run_times": {"this_property": ["r²SCAN single point with electric field gradients (36 atoms, 72 k-points, spin-polarised): 50 s on 16 vCPUs (Intel Xeon).", "r²SCAN single point (36 atoms, 72 k-points, spin-polarised): 91 s on 16 vCPUs (Intel Xeon).", "Together these used 38 vCPU-minutes."]}}